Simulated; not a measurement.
{"formula": "InSiSe3", "space_group": "P-31m", "property": "refractive index and optical absorption", "method": {"name": "r²SCAN+rVV10 by independent particles, moved to HSE06's gap, without excitons, local fields, phonons or spin–orbit coupling", "program": "dft", "known_error": "In our tests on 54 crystals with direct gaps over 1.2 eV, it missed the refractive index measured below the gap by 3% on average, while Abbe numbers were about a quarter too high, and absorption near the edge was often only half the measured."}, "notes": ["Local fields would lower the index and the absorption most for light polarised perpendicular to its layers. In our tests on four layered semiconductors, that index less the one within the layers was 0.2 to 0.6 too high, so a large birefringence may be half the real one, and a small one many times too small or of the wrong sign.", "The onsets share the error of HSE06's gap. In our tests on 150 semiconductors to which it gave 1 to 4 eV, HSE06 missed the measured gap by 0.3 eV on average, and was up to about 1 eV too narrow in ionic ones.", "The remaining notes are on the crystal's structure and ground state.", "The gap in r²SCAN+rVV10 is typically 20 to 30% too narrow, by our tests."], "caution": "Some of these results are doubtful; see the notes after them.", "values": {"refractive_index_at_long_wavelengths": 2.81, "electronic_permittivity": 7.92, "refractive_index_at_589_nm": 3.18, "refractive_index_at_589_nm_by_polarisation": {"across c": 3.29, "along c": 2.95}, "birefringence_at_long_wavelengths": 0.247, "birefringence_at_589_nm": 0.345, "abbe_number": null, "onset_of_direct_absorption_at_1_per_μm_eV": 2.35, "onset_above_band_gap_eV": 0.71, "onset_of_direct_absorption_at_10_per_μm_eV": 2.57, "direct_absorption_at_589_nm_per_μm": 0, "efficiency_of_an_ideal_solar_cell_0.5_μm_thick_by_direct_absorption_percent": 10.7}, "structure": {"cell": {"a": 6.519, "c": 6.788}, "sites": [["In", "2c", "1/3", "2/3", 0], ["Si", "2e", 0, 0, 0.1677], ["Se", "6k", 0.3361, 0, 0.2608]], "relaxed_in": "r²SCAN+rVV10", "starting_structure": "a calculated one, made by putting other elements into a structure from the Materials Project or the Crystallography Open Database and relaxing it with the learned potential PET-OMat"}, "ground_state": {"method": "r²SCAN+rVV10", "program": "dft", "energy_above_hull_meV_per_atom": 0, "magnetic_order": "none"}, "notes_on_the_results": {"notes": ["Every transition is moved up by 0.39 eV, which makes the least direct gap 2.11 eV, as in HSE06. The band gap in HSE06 is 1.64 eV, and without phonons nothing is absorbed between the two.", "The transition across r²SCAN+rVV10's least direct gap, at Γ, is forbidden or nearly so: its Kane energy 2|p|²/m is under 0.01 eV. The first transition at that point whose mean Kane energy is 1 eV or more lies 0.23 eV higher.", "Some polarisation reaches 1 per μm at 2.33 eV, and at 2.48 eV all of them do, a spread of 0.15 eV. By axis, it is first reached at 2.33 eV across c and 2.48 eV along c.", "Up to 9 eV, the mean ε₂, smoothed, has peaks of 4.5 at 2.8 eV, 12 at 4.5 eV and 13 at 6.3 eV.", "The mean index rises by 0.6284 from 656 to 486 nm, for an Abbe number of 3.5, which doesn't count, since the crystal absorbs at or near those wavelengths.", "Sunlight (AM1.5G) offers 24.5 mA/cm² above the band gap of 1.64 eV, of which a film 500 nm thick on a mirror, with no reflection at its front, absorbs 8.8. With only the radiative loss of a perfect absorber with that gap, a film's efficiency would be 10.7%. That counts only direct absorption. With so indirect a gap a real film also absorbs with a phonon's help, as silicon does, and could be far more efficient."]}, "run_times": {"this_property": ["HSE06 single point with band energies (10 atoms, 4×4×4 k-mesh, bands at 3 k-points): 45 s on 16 vCPUs (AMD EPYC).", "r²SCAN+rVV10 single point with independent-particle optics, 2 runs (10 atoms, 81 k-points): 13 s (1 k-point for the optics, 18 empty bands) and 2.4 min (46 empty bands) on 4 vCPUs (AMD EPYC).", "Together these used 22 vCPU-minutes."]}}